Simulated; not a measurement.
{"formula": "SnO", "space_group": "Pmn2_1", "property": "point defect", "of": {"defect": "C on O's site"}, "method": {"name": "r²SCAN+rVV10 supercell at one k-point, searched from several starting structures in PBEsol, relaxed in VASP, given its energies by single points in our DFT code, corrected for its size, and set against HSE06's band edges", "program": "VASP 6.6.1 for the supercells' structures, with our DFT code for their energies, our DFT code for the band edges and the permittivity, and pydefect 0.10.1 for the correction", "known_error": "Twenty-four acceptors' levels were 0.26 eV from measured ones on average, and mostly too deep; formation energies were 0.5 eV off for Schottky and Frenkel pairs, nearly all in halides, and a like calculation of neutral oxygen vacancies was 0.8 eV off. All those tests but the oxygen vacancies' had VASP's energies for the supercells, and not our DFT code's. The cells weren't relaxed again in our DFT code, which would usually change the energies only slightly. A capture's relaxation and emission peak are more sensitive to that."}, "notes": ["Charges from +4 to −2 were calculated, in a supercell of 48 atoms whose images lie 9.9 Å apart. There, at one mean-value k-point, away from Γ, VASP relaxed 23 defect structures with PBEsol, and then, with r²SCAN+rVV10, the best at each charge that the defect held. A relaxation stops, often at its first step in the second functional, once it is predicted to gain under 4 meV more in the first or 8 meV in the second, and that gain is counted. One that runs out of steps may have up to 50 meV left. The size correction (after Kumagai and Oba) uses a static permittivity of 9.5 to 13.9 by axis.", "The remaining notes are on the crystal's structure and ground state.", "A real form can lie above another if it is made at high pressure or temperature. DFT can also misrank two forms, as r²SCAN puts rutile above anatase, and hcp Co above bcc.", "The gap in r²SCAN+rVV10 is typically 20 to 30% too narrow, by our tests."], "caution": "Some of these results are doubtful; see the notes after them.", "values": {"host_band_gap_eV": 2.08, "stable_charges": [3, 2, 1, 0, -1, -2], "transition_levels": [{"charges": "+3/+2", "above_valence_band_eV": 0.25, "below_conduction_band_eV": 1.83}, {"charges": "+2/+1", "above_valence_band_eV": 0.54, "below_conduction_band_eV": 1.54}, {"charges": "+1/0", "above_valence_band_eV": 0.68, "below_conduction_band_eV": 1.4}, {"charges": "0/-1", "above_valence_band_eV": null, "below_conduction_band_eV": null}, {"charges": "-1/-2", "above_valence_band_eV": 1.43, "below_conduction_band_eV": 0.65}], "formation_energy_with_fermi_level_at_valence_band_top_eV": {"+4": 2.68, "+3": 2.67, "+2": 2.92, "+1": 3.46, "0": 4.14, "-1": 4.85, "-2": 6.28}, "formation_energy_with_fermi_level_in_mid_gap_eV": 3.81, "growth_for_these_energies": {"favours_the_defect": "most", "chemical_potentials_from_elements_at_0_K_eV": {"C": 0.0, "O": -2.93}, "in_equilibrium_with": ["the phases into which the crystal would decompose, in its place", "elemental C", "elemental Sn", "solid SnO₂ from the Materials Project"]}, "unpaired_electrons": {"+3": 1, "+2": null, "+1": 1, "0": 2, "-1": 1, "-2": 0}}, "structure": {"cell": {"a": 3.303, "b": 5.757, "c": 4.001}, "sites": [["Sn", "2a", 0, 0.2295, 0], ["O", "2a", 0, 0.8936, 0.2156]], "relaxed_in": "r²SCAN+rVV10", "starting_structure": "a calculated one from the Materials Project"}, "ground_state": {"method": "r²SCAN+rVV10", "program": "our DFT code", "energy_above_hull_meV_per_atom": 130, "magnetic_order": "none"}, "notes_on_the_results": {"notes": ["Aligned by the mean electrostatic potential, HSE06's valence-band top lies 0.27 eV below r²SCAN+rVV10's, and its conduction-band bottom 0.16 eV above r²SCAN+rVV10's, whose gap is 1.65 eV with the supercell's settings. These values leave out spin–orbit coupling, which narrows the ground state's gap by 0.08 eV. Unless it is said below, a deep level stays put while those edges move, so its depth changes by that edge's shift.", "The formation energies and levels are from single points in our DFT code with r²SCAN+rVV10, at the same k-point, on the structures that VASP relaxed: the perfect cell's and the defect's at charges of +4, +3, +2, +1, 0, −1 and −2, and also as the trapped hole distorts it. The elements' energies are our DFT code's too, as the chemical potentials are. The structures, the spins, the orbitals that decide which states count and the relaxation that follows a capture are VASP's. So are r²SCAN's own gap and band edges above.", "At a charge of −2, it has 3 Sn at 2.15 to 2.19 Å, where O had 3 Sn at 2.12 Å, and lies 0.4 Å off the site. At a charge of −1, with one unpaired electron and 51% of the atoms' spin on one C, it has 3 Sn at 2.18 to 2.21 Å, where O had 3 Sn at 2.12 Å, and lies 0.3 Å off the site. At a charge of 0, with two unpaired electrons and 40% of the atoms' spin on one C, it has 3 Sn at 2.18 to 2.22 Å, where O had 3 Sn at 2.12 Å, and lies 0.3 Å off the site. At a charge of +1, with one unpaired electron and 65% of the atoms' spin on one C, two Sn and one O, it has 1 O at 1.35 Å and 2 Sn at 2.28 to 2.31 Å, where O had 3 Sn at 2.12 Å (of which 1 Sn is now 2.33 Å away), and lies 1.1 Å off the site, and one Sn atom has moved 1.0 Å off its site. At a charge of +2, it has 1 O at 1.29 Å, where O had 3 Sn at 2.12 Å (of which 3 Sn are now 2.36 to 2.41 Å away), and lies 1.1 Å off the site, and one Sn atom has moved 1.2 Å off its site.", "At a charge of +4 it or the atoms near it can rearrange, but the best such structure that was found misses being stable by 0.01 eV where it comes nearest: it has 1 O at 1.16 Å, where O had 3 Sn at 2.12 Å (of which 3 Sn are now 2.56 to 2.90 Å away), and lies 1.4 Å off the site, and one Sn atom has moved 1.3 Å off its site.", "These energies put the crystal 130 meV per atom above its competing phases of other formulas, so it is taken as level with them, which narrows the chemical potentials' range or fixes them.", "At a charge of +4 and +2 at least one starting structure didn't settle, or rearranged the whole cell, and is left out. The spin isn't settled, since with two unpaired electrons the charge of +2 lies only about 0.07 eV higher than with none. That near the valence-band top, and at so high a charge, (+3/+2) may not lie in the gap at all, given the error of the correction for the cell's size.", "O₂ is taken as no richer than at 1000 K and 1 bar, and all else is at 0 K. No growth is in equilibrium with so unstable a crystal. Its own atoms' chemical potentials are on average 0.13 eV higher than those that are used, and one element's may be many times that, which would shift the formation energies, but not the levels.", "The size correction reaches 2.1 eV, so the energy at a charge of +4 is less sure. The level (+3/+2) lies inside r²SCAN's own valence band, and would leave the gap if it moved with that edge to HSE06's. The charges +1 and 0 came out stable by no more than this method's error, so they may not all be stable. Its structure at a charge of +3 isn't described here, and may differ by bonds that are broken or made. Each charge's spin was chosen at a k-point that splits degenerate levels, and in PBEsol unless another came close there, so a higher one may be the true one. Only the nearest neighbours are listed, so longer bonds may be left out.", "With two or more holes, this defect may have a lower structure than the search found, since the atoms around it can then bond or move in more ways than were tried. So the values that this is likeliest to change aren't given, and the others are for the structures that were found.", "The remaining notes are on the crystal's structure and ground state.", "Another structure of this formula, a measured one (COD 1100021) in space group P4/nmm, lies 91 meV per atom below the crystal."]}, "run_times": {"this_property": ["Our DFT code, r²SCAN single point, 2 runs (4 atoms): 3 s (120 k-points) and 7 s (490 k-points) on 4 vCPUs (Intel Xeon 6975P-C).", "Our DFT code, r²SCAN single point with band energies, 3 runs (4 atoms, 120 k-points): from 3 s (bands at 20 k-points) to 8 s (bands at 151 k-points) on 4 vCPUs, summing to 15 s.", "Our DFT code, HSE06 single point with band energies (4 atoms, 120 k-points, bands at 5 k-points): 32 s on 16 vCPUs (AMD EPYC).", "Our DFT code, r²SCAN single point with band energies (4 atoms, 315 k-points, bands at 4 k-points): 5 s on 4 vCPUs (AMD EPYC).", "Our DFT code, r²SCAN DFPT Γ-point phonons, permittivity and Born charges with their ground state (4 atoms, 180 k-points, further k-points of its own for the field's response): 30 s on 4 vCPUs (Intel Xeon 6975P-C).", "pydefect, finite-size charge corrections, 35 runs: 1 to 5 s each on 4 vCPUs, summing to 1.7 min.", "Our DFT code, r²SCAN+rVV10 single point, 9 runs (48 atoms, 1 k-point): from 15 s (charged cell) to 29 s (spin-polarised, charged cell) on 4 vCPUs (Intel Xeon), summing to 3.4 min.", "Our DFT code, r²SCAN+rVV10 single point with band energies, 2 runs (4 atoms, 315 k-points): 5 s (bands at 22 k-points) and 9 s (bands at 4 k-points) on 4 vCPUs (Intel Xeon).", "Its runs, timed or not, include those on the perfect crystal, and any on an element, but not those behind its hull of competing phases."]}}